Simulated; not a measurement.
{"formula": "Ba2CoB6O12", "space_group": "R-3", "property": "band gap", "method": {"name": "HSE06, without phonons or spin–orbit coupling", "program": "dft", "known_error": "In our tests on 44 magnetic insulators of 3d metals, HSE06 missed the measured gap, mostly an edge of absorption, by 0.7 eV on average, and was usually too wide."}, "notes": ["Excitations within a partly filled d shell can absorb light far below this gap.", "Coordinates of k are in the reciprocal axes of the conventional cell.", "The remaining notes are on the crystal's structure and ground state.", "r²SCAN+U can choose the wrong magnetic order, or give one to a crystal that really has none."], "caution": "The crystal's structure or ground state is in some doubt; see the notes after the results.", "structure": {"cell": {"a": 7.083, "c": 16.633}, "sites": [["Ba", "6c", 0, 0, 0.2105], ["Co", "3a", 0, 0, 0], ["B", "18f", 0.0551, 0.2238, 0.5888], ["O", "18f", 0.0031, 0.7644, 0.0802], ["O", "18f", 0.0522, 0.2149, 0.4107]], "relaxed_in": "r²SCAN+U (U = 2.3 eV on Co)", "starting_structure": "a measured one from the Crystallography Open Database"}, "values": {"band_gap_eV": 4.94, "gap_type": "direct", "valence_top_at": "zone-boundary point k = (0, 0.5, 1)", "conduction_bottom_at": "zone-boundary point k = (0, 0.5, 1)", "least_direct_gap_eV": 4.94, "sizes_of_the_largest_moments_within_atomic_spheres_μB": {"Co": 2.67}}, "ground_state": {"method": "r²SCAN+U", "program": "dft", "energy_above_hull_meV_per_atom": 2, "band_gap_eV": 3.89, "magnetic_order": "ferromagnetic", "kind_of_order_is_decided_in_this_method": false}, "notes_on_the_results": {"notes": ["Both edges belong to the minority spin.", "The remaining notes are on the crystal's structure and ground state.", "The magnetic order is undecided, since the lowest states are too close to rank with confidence.", "The gap depends on the order: in r²SCAN+U and on the same k-points, another state, with opposed spins and no net moment, has a gap that is 0.07 eV wider."]}, "run_times": {"this_property": ["HSE06 single point with band energies (21 atoms, 3×3×3 k-mesh, bands at 2 k-points, spin-polarised): 2.4 min on 16 vCPUs (AMD EPYC)."]}}